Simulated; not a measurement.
{"formula": "SrZnP14", "space_group": "Pnma", "property": "electric field gradients and quadrupole couplings", "method": {"name": "r²SCAN", "program": "dft", "known_error": "In our tests on 74 crystals, 83 quadrupole couplings of various elements lay typically 10% from the measured ones, and within 25% four times in five, though small ones can be far off."}, "notes": ["The gradients are for atoms at rest. Vzz is the tensor's principal value of largest size. A coupling is the size of eQVzz/h, for the isotope's tabulated quadrupole moment Q (Stone, IAEA, INDC(NDS)-0833, 2021). A site's number counts its element's sites in the structure's order.", "The remaining notes are on the crystal's structure and ground state.", "The gap in r²SCAN is typically 20 to 30% too narrow, by our tests."], "caution": "Some of these results are doubtful; see the notes after them.", "structure": {"cell": {"a": 12.777, "b": 9.857, "c": 10.606}, "sites": [["Sr", "4c", 0.1969, 0.25, 0.0557], ["Zn", "4c", 0.3223, 0.25, 0.4951], ["P", "4c", 0.0602, 0.25, 0.7226], ["P", "4c", 0.1798, 0.25, 0.3478], ["P", "4c", 0.4177, 0.25, 0.8988], ["P", "4c", 0.4712, 0.25, 0.3506], ["P", "8d", 0.0283, 0.0783, 0.851], ["P", "8d", 0.0652, 0.5865, 0.7157], ["P", "8d", 0.0792, 0.0819, 0.4142], ["P", "8d", 0.1415, 0.5563, 0.1266], ["P", "8d", 0.1765, 0.5796, 0.3273]], "relaxed_in": "r²SCAN", "starting_structure": "a guess, made by putting other elements into another crystal's structure, and relaxing or resizing it with learned potentials"}, "values": {"sites": {"Sr": {"Vzz_1e21_V_per_m2": 4.1, "asymmetry": 0.53, "isotope": "87Sr", "quadrupole_coupling_size_MHz": 30.2, "highest_NQR_line_MHz": 4.92}, "Zn": {"Vzz_1e21_V_per_m2": -2.83, "asymmetry": 0.01, "Vzz_axis": "at 14° to its shortest bond (to P)", "isotope": "67Zn", "quadrupole_coupling_size_MHz": 8.34, "highest_NQR_line_MHz": 2.5}, "P1": {"Vzz_1e21_V_per_m2": -9.67, "asymmetry": 0.34}, "P2": {"Vzz_1e21_V_per_m2": -10.0, "asymmetry": 0.53}, "P3": {"Vzz_1e21_V_per_m2": -9.2, "asymmetry": 0.29}, "P4": {"Vzz_1e21_V_per_m2": -11.0, "asymmetry": 0.55}, "P5": {"Vzz_1e21_V_per_m2": -9.74, "asymmetry": 0.1}, "P6": {"Vzz_1e21_V_per_m2": -8.63, "asymmetry": 0.27}, "P7": {"Vzz_1e21_V_per_m2": -8.36, "asymmetry": 0.29}, "P8": {"Vzz_1e21_V_per_m2": -11.4, "asymmetry": 0.87}, "P9": {"Vzz_1e21_V_per_m2": -9.73, "asymmetry": 0.14}}}, "ground_state": {"method": "r²SCAN", "program": "dft", "energy_above_hull_meV_per_atom": 0, "magnetic_order": "none"}, "notes_on_the_results": {"notes": ["Among the atoms of Zn, Vzz lies along 2 different directions.", "Where the asymmetry is near 1, Vzz's sign and axis say little."]}, "run_times": {"this_property": ["r²SCAN single point with electric field gradients (64 atoms, 36 k-points): 15 s on 16 vCPUs (AMD EPYC)."]}}